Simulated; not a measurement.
{"formula": "Rb2Sn2S5", "space_group": "C2/c", "property": "Mössbauer parameters", "of": {"nucleus": "119Sn"}, "method": {"name": "r²SCAN+rVV10", "program": "dft", "known_error": "In our tests its isomer shifts missed 27 measured ones by 0.12 mm/s on average, and its splittings were typically a quarter off, and too large for tin(II)."}, "notes": ["The parameters are for atoms at rest. Velocities are for the γ ray of 23.87 keV. The splitting has the sign of eQVzz, for the excited level's tabulated quadrupole moment Q of −132 mb (Stone, IAEA, INDC(NDS)-0833, 2021).", "The isomer shift is against CaSnO₃ or SnO₂, from the density at the nucleus by a straight line that is fitted to the measured shifts of 27 sites. How well it ranks similar crystals hasn't been tested.", "Spin–orbit coupling is left out, which can move the gradients at and beside Sn. In our tests it moved some heavy elements' by next to nothing, and Bi's in Bi₂Se₃ by over half.", "The remaining notes are on the crystal's structure and ground state.", "The gap in r²SCAN+rVV10 is typically 20 to 30% too narrow, by our tests."], "structure": {"cell": {"a": 11.079, "b": 8.016, "c": 11.772, "beta": 108.52}, "sites": [["Rb", "8f", 0.2263, 0.1712, 0.3195], ["Sn", "8f", 0.095, 0.346, 0.9428], ["S", "4e", 0, 0.8077, 0.25], ["S", "8f", 0.011, 0.3674, 0.1121], ["S", "8f", 0.1916, 0.0585, 0.0352]], "relaxed_in": "r²SCAN+rVV10", "starting_structure": "a guess, made by putting other elements into another crystal's structure, and relaxing or resizing it with learned potentials"}, "values": {"sites": {"Sn": {"isomer_shift_mm_per_s": 1.24, "quadrupole_splitting_mm_per_s": 0.52, "Vzz_1e21_V_per_m2": -6.2, "asymmetry": 0.3, "Vzz_axis": "at 35° to its shortest bond (to S)"}}}, "ground_state": {"method": "r²SCAN+rVV10", "program": "dft", "energy_above_hull_meV_per_atom": 0, "magnetic_order": "none"}, "notes_on_the_results": {"notes": ["By Löwdin's projections, Sn's valence shell holds 1.17 s and 2.01 p electrons, of which the p orbital along the axis of Vzz holds 0.68 electrons, and the two across it 0.67 each on average. These counts move charge from anions to cations, so they compare only between sites with like neighbours, and to about 0.03 electron. In our tests an imbalance of under 0.2 electron followed the gradient poorly. In a few test crystals an s electron was worth about +3.6 mm/s of shift, and a p electron −0.4."]}, "run_times": {"this_property": ["r²SCAN+rVV10 single point with electric field gradients (18 atoms, 96 k-points): 18 s on 16 vCPUs (Intel Xeon).", "r²SCAN+rVV10 single point (18 atoms, 96 k-points): 15 s on 16 vCPUs (Intel Xeon).", "Together these used 8.8 vCPU-minutes."]}}